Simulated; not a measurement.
{"formula": "VMn5Al4", "space_group": "P4/mmm", "property": "optical response and colour of a metal", "method": {"name": "r²SCAN", "program": "dft", "known_error": "In our tests on 21 metals, its reflectance near 633 nm missed the measured one by 4 percentage points in the median, but by 19 to 28 in copper, TiN and AuAl₂, and in an earlier test by 38 in VN."}, "notes": ["The spectrum is that of independent particles, without local fields or spin–orbit coupling. The free electrons' damping isn't calculated, but taken as 0.1 eV. The transitions between bands are smeared by 0.1 eV, and their lifetimes, which would smooth peaks and dips, are left out.", "A reflectance is a flat surface's at normal incidence, and the colour is that of its mirror reflection in daylight. They and ε are means over polarisations. The film is free-standing and has that mean ε, and the sunlight is AM1.5G. The sphere is far smaller than the wavelength, and a value for a range is a mean over photon energy.", "These are the figures of the magnetic order that is given, and can change much with that order. The plasma energy and colour can be far off if the moments are false.", "The lowest plasmon is taken as the first energy at which ε₁ rises through zero with an ε₂ under 2, or under 5 if that zero is sharp. The strongest peak of energy loss can lie far higher. Over 8 eV ε₁ often grazes zero, so the plasmon can be many eV wide, and another zero could have counted. Its energy hasn't been tested against measurement.", "The remaining notes are on the crystal's structure and ground state.", "r²SCAN can give a metal moments that are too large, or that the real one lacks, and can choose the wrong order.", "r²SCAN's large moments on Mn made several metals' volumes over 5% too large in our tests."], "values": {"unscreened_plasma_energy_of_free_electrons_eV": 4.56, "least_unscreened_plasma_energy_over_polarisations_eV": 3.32, "polarisation_of_plasmon_and_onset": "across c", "lowest_plasmon_eV": 16.96, "interband_onset_eV": null, "reflectance_percent": {"450 nm": 49, "550 nm": 49, "633 nm": 49, "650 nm": 49}, "permittivity_at_633_nm": {"ε1": 3.1, "ε2": 18}, "interband_ε2": {"0.5 eV": 49, "0.75 eV": 26, "1 eV": 19, "1.25 eV": 20, "1.5 eV": 20, "2 eV": 17, "3 eV": 16, "5 eV": 7.1}, "colour_CIELAB": {"L*": 75, "a*": 0, "b*": 0, "C*": 0}, "sunlight_absorbed_by_an_opaque_piece_percent": 45, "daylight_through_a_10_nm_film_percent": 25, "width_of_hyperbolic_range_eV": 0.0, "absorption_of_a_small_sphere_in_water_um2_per_um3": {"400 to 700 nm": 14, "700 to 1350 nm": 6.8}, "mean_interband_ε2_from_800_to_2500_nm": 24}, "structure": {"cell": {"a": 3.071, "c": 14.857}, "sites": [["V", "1a", 0, 0, 0], ["Mn", "1d", 0.5, 0.5, 0.5], ["Mn", "2h", 0.5, 0.5, 0.0958], ["Mn", "2h", 0.5, 0.5, 0.3001], ["Al", "2g", 0, 0, 0.198], ["Al", "2g", 0, 0, 0.4001]], "relaxed_in": "r²SCAN", "starting_structure": "a calculated one from the Alexandria database"}, "ground_state": {"method": "r²SCAN", "program": "dft", "energy_above_hull_meV_per_atom": 51, "magnetic_order": "ferrimagnetic"}, "notes_on_the_results": {"notes": ["The free electrons' plasma energy is 4.56 eV (5.1 across c and 3.3 along c). The plasmon is given for light polarised across c, where the crystal conducts best. That polarisation's ε₁ first rises through zero at 1.19 eV, but with an ε₂ of 17 that is too damped to count as a plasmon. The lowest zero that is sharp, or has little loss, is the plasmon at 16.96 eV.", "Up to 8 eV, the mean ε₂ of the transitions between bands has a local peak of 9.8 at 7.1 eV. For light polarised across c, the ε₂ of the transitions between bands is already over 1 at 0.3 eV, the lowest energy that is looked at, so no onset is given. A clear window, in which it stays under 1 just above the plasmon, is looked for only where the plasmon lies under 5 eV.", "At 633 nm, depending on the polarisation, it reflects 50% across c and 46% along c, a contrast of 5 points by the unrounded values.", "The absorption of a small sphere of it in water has no strong, clear peak between 0.5 and 5 eV, but rises to 62 μm² per μm³ by 5 eV. The sphere's plasmon needs ε₁ near −3.5 and a small ε₂.", "From 1.20 eV to 1.77 eV, ε₁ is negative for one polarisation and positive for another, and that is the widest of several such stretches. But to count as hyperbolic it has to be larger in size than ε₂ in both, and no such range is 0.05 eV wide. Within that stretch it comes nearest at 1.48 eV, where ε is 4.1 + 20i across c and −4.7 + 22i along c."]}, "run_times": {"this_property": ["r²SCAN single point with independent-particle optics (10 atoms, 676 k-points, 338-point k-mesh for the optics, 133 bands, k·p interpolation between the k-points, spin-polarised): 54 s on 16 vCPUs (AMD EPYC)."]}}